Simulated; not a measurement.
{"subject": "A step of wet etching: the Si–O bond of Si(CH₃)₃–OSiH₃, attacked in water by water, helped by HF, with 3 further water molecules", "context": "The cluster is a free molecule that stands for one site of a low-k organosilicate, with no lattice to hold it. The etchant is met in dilute HF. Clusters and etchants are crossed systematically, so this needn't be a workable etch, and one step's rate isn't a film's etch rate.", "cluster_smiles": "C[Si:1](C)(C)[O:2][SiH3]", "etchant_smiles": "[OH2:3].F", "numbered_atoms": "1 is the centre, 2 leaves it, and 3 or an atom like it attacks. Protons on N, O, S and halogens are free to move, so the names are of the starting forms.", "total_charge": 0, "method": {"search": "A learned potential (OrbMol-v2), with a correction for the solvent that we fitted to DFT, searched at random for the complexes, intermediates and saddles, with protons passing directly or by way of the other molecules. It kept only paths on which the named etchant breaks the named bond, though a water may bind the centre too, and which leave the cluster's other bonds whole. So an attack by another of the molecules, on another bond or on a capping group may be faster. Most of that search ran on a quicker network that we taught to copy the potential, which then refined the lowest. All structures are closed shells, so no path by way of radicals, or of the solid's own electrons and holes, was searched.", "structures_and_vibrations": "B3LYP-D4 in PySCF, in a C-PCM continuum of water with SMD's radii (but at least 2 Å for metals), then converged the lowest candidates, followed each saddle downhill to both its ends by relaxations in short steps, and gave the vibrations, by differences of its forces. Its basis is def2-SVP on H to F, and def2-TZVP on heavier atoms without the main groups' f functions, with diffuse functions on N, chalcogens and halogens. Every structure, vibration and energy here is from DFT or beyond. ", "energies": "Final energies are single points by PySCF, in the def2-TZVPD basis with density fitting, in SMD's continuum of water at 25 °C, with SMD18's radii for Br and I and at least 2 Å for each metal. Elements past Kr have def2's scalar-relativistic core potentials, and there is no other relativity, no spin–orbit coupling and no counterpoise correction. The second continuum is C-PCM, with 1.2 times the van der Waals radii (1.32 Å for H, and at least 2.4 Å for metals) and no surface tensions. The values in a vacuum are on the same structures. There most ions with two or more negative charges don't bind their last electrons, which only the basis holds in. CCSD(T) is a composite estimate of its basis limit in a vacuum, with ωB97M-V's solvation energy added: Hartree–Fock in quadruple zeta, MP2's correlation extrapolated from triple and quadruple zeta (both by PySCF), and Psi4's DLPNO-CCSD(T) less its local MP2 in triple zeta, with its normal cut-offs, but for a tight one on pairs and looser ones on triples. The bases are jun-cc-pV(n+d)Z for H, B to F and Al to Cl, cc-pwCVnZ for the d block, and aug-cc-pwCVnZ less its highest diffuse shell for the heavier p block, with core potentials from Cu on. The d block's outer cores and the heavier p block's d shells are correlated, and other cores are frozen. On 14 small reactions of ours, the local approximation was 0.014 eV (0.6% of their mean size) from canonical CCSD(T) on average, and at most 0.04 eV (3%), and bound every complex a little too weakly.", "charges_and_bond_orders": "Charges, Wiberg's bond orders (both in intrinsic atomic orbitals) and frontier levels are ωB97M-V's in SMD. Atoms are numbered by their lines in that point's own structure, and angles are in degrees.", "free_energies": "A free energy adds to each method's energy the zero-point and thermal terms of a rigid rotor and harmonic oscillator, with Grimme's free-rotor entropy for soft modes, at 1 mol/L. Each state is the lowest arrangement that was found for it, with no symmetry number or entropy of conformers, so values are for one bond. Changes of conformer and of hydrogen bonds, the moves of protons away from an intermediate's centre or within the reactants' and products' complexes, and a metal's uptake of water are all taken to be fast.", "barriers_and_rates": "The barrier is the largest rise in free energy along the path, from the separate reactants, their complex, or any intermediate that is reached before that rise's top. B3LYP-D4, with estimated thermal terms, judges which minima off the path are so reached. But where such a minimum seemed deep enough to raise the barrier, and its way in lay within about 30 kJ/mol of that top, ωB97M-V at 25 °C settles it for all methods. Every method's barrier is along the path that is lowest by ωB97M-V, which needn't be its own lowest. Rates are Eyring's, with no tunnelling or recrossing. The continuum is that of pure water at 25 °C at every temperature, which is a rough stand-in for a hot or concentrated bath, and its own entropy is counted in the energy. Bringing molecules together costs a gas's entropy here, so a barrier from the separate reactants probably grows too fast with temperature, by roughly 15 kJ/mol in 100 K, and these rates give no reliable activation energy."}, "known_errors": "These calculations missed their check against measurements, in every method. On 31 measured rates of molecules in water, ωB97M-V's barriers are 13 kJ/mol (17%) off on average, which is over a hundredfold in rate. It orders 49 of 53 clearly different pairs of molecules' rates rightly, but its differences are about as far off as the measured ones are large. Against 19 etch rates of Si, Ge and their compounds, each taken as one site's barrier, it's 27 kJ/mol (30%) off, and orders only 16 of 21 clear pairs rightly, so it doesn't predict selectivities. Its 22 activation energies are 30 kJ/mol (51%) too low on average. No molecule tested an oxidation, fluoride's attack on Si, or any bond of Si or Ge but Si–O, and nothing tested HfO₂, ZrO₂, a low-k film or any III–V compound but AlN. For Si–O bonds, ωB97M-V's barriers are 13 kJ/mol (19%) too high on average for four methylsiloxanes with H₃O⁺ and OH⁻, but 30 (30%) too low against six etch rates of silica. Water's own path also runs in such a bath, so a barrier above water's doesn't mean that this etchant slows the step. In our own tests, three new searches in place of the one, with an earlier and less thorough way of following them up, moved 102 barriers by 4 kJ/mol (6%) on average, 13 of them by over 10, and by at most 26. Converging and vibrating the structures again in a triple-zeta basis on every atom moved 21 smaller cases' barriers by 1.2 kJ/mol (1.4%) on average, and by at most 4. The forces leave out the grid's response. Adding it, on a finer grid, moved 34 structures' free energies by 0.3 kJ/mol on average (0.4% of a typical barrier), and by at most 3.", "separate_reactants": {"about": "The zero of every level is the cluster alone at 1 mol/L, and the etchant together with its waters at 1 mol/L, each in the continuum.", "cluster": {"centre": "Si2", "centre's_charge": 1.59, "centre's_neighbours": [{"atoms": "Si2–O5", "group": "O(Si), which leaves", "length_ang": 1.673, "bond_order": 0.7, "charge": -1.01, "hydrogen_bonds_accepted": 0}, {"atoms": "Si2–C1", "group": "CH₃", "length_ang": 1.865, "bond_order": 0.82, "charge": -0.92, "angle_from_the_leaving_atom": 108}, {"atoms": "Si2–C3", "group": "CH₃", "length_ang": 1.862, "bond_order": 0.84, "charge": -0.91, "angle_from_the_leaving_atom": 107}, {"atoms": "Si2–C4", "group": "CH₃", "length_ang": 1.865, "bond_order": 0.82, "charge": -0.92, "angle_from_the_leaving_atom": 108}], "highest_filled_eV": -10.222, "lowest_empty_eV": 1.002}, "etchant_with_its_waters": {"molecules": "HF + 4 H₂O", "highest_filled_eV": -11.544, "imaginary_modes_counted_as_real_per_cm": ["13i"]}}, "mechanism": "direct: no adduct of the new group was found to lie on the path", "lowest_path_found": [{"point": "the reactants' complex", "molecules": "Si₂C₃H₁₂O + HF + 4 H₂O", "free_energy_at_25_C_kJ_per_mol": {"ωB97M-V": 26.7, "PBE0-D3(BJ)": 23.7, "r²SCAN-D4": 23.2, "LC-ωPBE-D3(BJ)": 25.8, "ωB97M-V in C-PCM": 33.5}, "energy_without_thermal_terms_by_ωB97M-V_kJ_per_mol": -28.4, "centre": "Si2", "centre's_charge": 1.58, "centre's_neighbours": [{"atoms": "Si2–O5", "group": "O(Si), which leaves", "length_ang": 1.692, "bond_order": 0.67, "charge": -0.99, "hydrogen_bonds_accepted": 1}, {"atoms": "Si2–C1", "group": "CH₃", "length_ang": 1.861, "bond_order": 0.83, "charge": -0.91, "angle_from_the_leaving_atom": 107}, {"atoms": "Si2–C3", "group": "CH₃", "length_ang": 1.859, "bond_order": 0.84, "charge": -0.9, "angle_from_the_leaving_atom": 106}, {"atoms": "Si2–C4", "group": "CH₃", "length_ang": 1.864, "bond_order": 0.84, "charge": -0.91, "angle_from_the_leaving_atom": 108}]}, {"point": "saddle 1", "what": "Between the two ends of its descents, Si2–O11 forms, Si2–O5 breaks, H25 moves from O7 to O10, H28 moves from O9 to F8, H29 moves from F8 to O5, H31 moves from O10 to O9 and H32 moves from O11 to O7.", "unstable_mode_per_cm": "80i", "that_mode_mostly_changes": ["Si2–O5"], "free_energy_at_25_C_kJ_per_mol": {"ωB97M-V": 108.2, "PBE0-D3(BJ)": 111.7, "r²SCAN-D4": 106.7, "LC-ωPBE-D3(BJ)": 109.7, "ωB97M-V in C-PCM": 118.7}, "energy_without_thermal_terms_by_ωB97M-V_kJ_per_mol": 47.0, "centre": "Si2", "centre's_charge": 1.53, "centre's_neighbours": [{"atoms": "Si2–O5", "group": "OH(Si), which leaves", "length_ang": 2.462, "bond_order": 0.15, "charge": -0.92, "hydrogen_bonds_accepted": 0}, {"atoms": "Si2–C1", "group": "CH₃", "length_ang": 1.861, "bond_order": 0.87, "charge": -0.89, "angle_from_the_leaving_atom": 86}, {"atoms": "Si2–C3", "group": "CH₃", "length_ang": 1.864, "bond_order": 0.87, "charge": -0.88, "angle_from_the_leaving_atom": 82}, {"atoms": "Si2–C4", "group": "CH₃", "length_ang": 1.863, "bond_order": 0.88, "charge": -0.89, "angle_from_the_leaving_atom": 84}, {"atoms": "Si2–O11", "group": "OH₂", "length_ang": 1.861, "bond_order": 0.47, "charge": -0.7, "hydrogen_bonds_accepted": 0, "angle_from_the_leaving_atom": 176}], "other_changing_bonds": [{"atoms": "O5–H29", "length_ang": 1.049, "bond_order": 0.61}, {"atoms": "O7–H32", "length_ang": 1.46, "bond_order": 0.23}, {"atoms": "F8–H29", "length_ang": 1.381, "bond_order": 0.22}, {"atoms": "O11–H32", "length_ang": 1.052, "bond_order": 0.6}]}, {"point": "the products' complex", "molecules": "SiC₃H₁₀O + SiH₄O + HF + 3 H₂O", "free_energy_at_25_C_kJ_per_mol": {"ωB97M-V": 42.1, "PBE0-D3(BJ)": 36.5, "r²SCAN-D4": 35.3, "LC-ωPBE-D3(BJ)": 42.3, "ωB97M-V in C-PCM": 44.0}, "energy_without_thermal_terms_by_ωB97M-V_kJ_per_mol": -17.0, "centre": "Si2", "centre's_charge": 1.58, "centre's_neighbours": [{"atoms": "Si2–O5", "group": "OH(Si), which leaves", "length_ang": 3.842, "bond_order": 0, "charge": -0.9, "hydrogen_bonds_accepted": 1}, {"atoms": "Si2–C1", "group": "CH₃", "length_ang": 1.864, "bond_order": 0.83, "charge": -0.91}, {"atoms": "Si2–C3", "group": "CH₃", "length_ang": 1.863, "bond_order": 0.84, "charge": -0.91}, {"atoms": "Si2–C4", "group": "CH₃", "length_ang": 1.861, "bond_order": 0.85, "charge": -0.9}, {"atoms": "Si2–O9", "group": "OH", "length_ang": 1.691, "bond_order": 0.69, "charge": -0.85, "hydrogen_bonds_accepted": 2}]}], "barrier": {"at_25_C_kJ_per_mol": {"ωB97M-V": 108.2, "PBE0-D3(BJ)": 111.7, "r²SCAN-D4": 106.7, "LC-ωPBE-D3(BJ)": 109.7, "ωB97M-V in C-PCM": 118.7}, "range_over_the_methods_kJ_per_mol": 12.0, "that_range_as_percent_of_ωB97M-V's_barrier": 11, "by_ωB97M-V_it_runs": "from the separate reactants to saddle 1", "its_parts_by_ωB97M-V_kJ_per_mol": {"energy_in_a_vacuum": 102.9, "the_continuum": -56.0, "zero_point_energy": 6.9, "thermal_enthalpy": -0.6, "minus_T_times_entropy": 54.9}, "the_same_rise_by_the_structures'_B3LYP-D4_kJ_per_mol": 114.8}, "rates": [{"celsius": 25, "barrier_by_ωB97M-V_kJ_per_mol": 108.2, "log10_of_the_rate_per_second_with_1_mol_per_L_of_etchant": {"ωB97M-V": -6.2, "PBE0-D3(BJ)": -6.8, "r²SCAN-D4": -5.9, "LC-ωPBE-D3(BJ)": -6.4, "ωB97M-V in C-PCM": -8.0}, "log10_of_the_dilute_rate_constant_from_the_separate_reactants_by_ωB97M-V_L_per_mol_s": -6.2}, {"celsius": 80, "barrier_by_ωB97M-V_kJ_per_mol": 118.9, "log10_of_the_rate_per_second_with_1_mol_per_L_of_etchant": {"ωB97M-V": -4.7, "PBE0-D3(BJ)": -5.2, "r²SCAN-D4": -4.5, "LC-ωPBE-D3(BJ)": -4.9, "ωB97M-V in C-PCM": -6.3}}], "net_reaction": {"about": "That bond's reaction with the neutral reagent, between separate molecules in the continuum with no explicit water, each at 1 mol/L but for water, which is pure. Against eight measured equilibria, ωB97M-V's net reactions are 28 kJ/mol (109%) too favourable for the four in which HF replaces a borate's OH, and 6 (47%) off on average for the rest.", "smiles": "C[Si](C)(C)O[SiH3] + O >> C[Si](C)(C)O + O[SiH3]", "free_energy_at_25_C_kJ_per_mol": {"ωB97M-V": 7.7, "PBE0-D3(BJ)": 8.8, "r²SCAN-D4": 7.4, "LC-ωPBE-D3(BJ)": 10.3, "CCSD(T)": 9.7, "ωB97M-V in C-PCM": 8.1}, "energy_without_thermal_terms_by_ωB97M-V_kJ_per_mol": 21.9}, "other_saddles_or_held_points": {"about": "These are the structures' own B3LYP-D4 energies, with no thermal terms, above the reactants' complex. None is on the paths above.", "list": [{"between": ["the products' complex", "an adduct"], "is_a_saddle": true, "energy_kJ_per_mol": 86.9, "changing_bonds_ang": ["Si–O 2.21", "Si–O 1.92", "O–H 1.51", "O–H 1.03"]}]}, "starts_in_the_search": 10030, "series": ["Si–OSiH₃, with OH or CH₃ on the centre, in which what changes is the number of CH₃ groups on the centre", "Si–OSiH₃, with F or CH₃ on the centre, in which what changes is the number of CH₃ groups on the centre", "Si–OSiH₃, with OSiH₃ or CH₃ on the centre, in which what changes is the number of CH₃ groups on the centre", "Si(CH₃)₂R–OSiH₃, in which what changes is the group R on the centre", "Si(CH₃)₃–OSiH₃ with each etchant"], "structures_ang": {"the separate cluster": ["C 0.764 1.252 1.228", "Si 0.421 -0.185 0.090", "C 1.201 -1.754 0.718", "C 0.972 0.202 -1.650", "O -1.230 -0.450 0.065", "Si -2.669 0.259 -0.264", "H 1.847 1.455 1.278", "H 0.409 1.042 2.251", "H 0.264 2.168 0.873", "H 2.298 -1.651 0.758", "H 0.963 -2.605 0.058", "H 0.844 -1.995 1.733", "H 0.472 1.108 -2.032", "H 0.740 -0.631 -2.334", "H 2.061 0.376 -1.682", "H -2.909 1.408 0.646", "H -3.740 -0.747 -0.069", "H -2.708 0.747 -1.667"], "the reactants' complex": ["C -0.250 1.624 -1.472", "Si 1.036 1.143 -0.216", "C 0.296 0.905 1.473", "C 2.451 2.356 -0.187", "O 1.653 -0.362 -0.686", "Si 3.030 -0.907 -1.420", "O -2.478 -1.545 -1.416", "F -0.689 -2.742 1.986", "O -3.228 0.324 0.418", "O -0.202 -2.390 -0.315", "O -2.768 -1.131 2.697", "H 0.202 1.753 -2.469", "H -0.729 2.576 -1.187", "H -1.034 0.855 -1.544", "H -0.147 1.848 1.833", "H -0.499 0.143 1.451", "H 1.061 0.585 2.199", "H 2.917 2.458 -1.181", "H 3.229 2.050 0.531", "H 2.085 3.352 0.115", "H 3.220 -0.234 -2.729", "H 4.212 -0.642 -0.564", "H 2.875 -2.365 -1.624", "H -2.331 -1.099 -2.264", "H -2.779 -0.830 -0.796", "H -0.463 -2.574 0.967", "H -2.564 1.030 0.386", "H -3.051 -0.151 1.270", "H 0.463 -1.672 -0.430", "H -1.036 -2.068 -0.766", "H -2.483 -0.583 3.444", "H -1.997 -1.706 2.495"], "saddle 1": ["C 0.471 1.084 -1.302", "Si 0.433 -0.668 -0.673", "C -0.014 -0.995 1.106", "C 0.256 -2.010 -1.953", "O -2.015 -0.511 -0.881", "Si -3.078 -1.762 -1.007", "O 3.259 0.677 1.298", "F -2.648 1.390 0.495", "O -0.854 2.928 1.473", "O 1.333 1.890 2.696", "O 2.267 -0.862 -0.421", "H 0.919 1.745 -0.544", "H -0.523 1.469 -1.559", "H 1.106 1.127 -2.202", "H -0.678 -0.210 1.492", "H 0.882 -1.038 1.744", "H -0.542 -1.957 1.192", "H -0.093 -2.951 -1.496", "H 1.223 -2.213 -2.440", "H -0.461 -1.718 -2.734", "H -4.431 -1.324 -0.578", "H -2.660 -2.911 -0.162", "H -3.138 -2.224 -2.416", "H 3.792 1.378 0.890", "H 2.525 1.146 1.791", "H 2.829 -0.880 -1.215", "H -0.564 3.495 0.743", "H -1.543 2.316 1.071", "H -2.293 0.307 -0.286", "H 1.001 1.283 3.374", "H 0.523 2.218 2.222", "H 2.713 -0.216 0.280"], "the products' complex": ["C -2.453 1.500 0.086", "Si -1.141 0.744 1.175", "C -1.899 -0.237 2.566", "C 0.059 2.026 1.791", "O 0.933 0.477 -2.048", "Si 1.388 2.052 -2.291", "O -1.230 -2.607 -0.649", "F 0.912 -3.530 -2.067", "O -0.207 -0.302 0.231", "O 2.470 -1.756 -1.735", "O 2.312 -1.184 0.902", "H -1.996 2.043 -0.757", "H -3.072 2.213 0.656", "H -3.119 0.724 -0.326", "H -2.519 0.413 3.206", "H -2.544 -1.041 2.175", "H -1.121 -0.697 3.197", "H 0.527 2.573 0.956", "H 0.861 1.563 2.389", "H -0.458 2.764 2.427", "H 1.985 2.109 -3.644", "H 0.213 2.957 -2.214", "H 2.387 2.484 -1.281", "H 2.002 -0.932 -2.018", "H -1.423 -3.227 0.071", "H -0.495 -3.021 -1.155", "H -0.627 -1.159 -0.067", "H 0.476 0.236 -1.192", "H 1.612 -2.752 -1.929", "H 2.539 -1.639 -0.748", "H 2.237 -1.937 1.508", "H 1.388 -0.855 0.783"]}, "run_times": ["search by a learned potential (OrbMol-v2) plus a model of solvation (32 atoms): 966 s on 32 vCPUs (AMD EPYC).", "convergence of saddles, with the descents to their ends, by B3LYP-D4 in C-PCM water, in PySCF, 3 runs (32 atoms): 370 to 1,028 s each on 8 vCPUs (AMD EPYC, Intel Xeon).", "relaxation of the lowest candidates by B3LYP-D4 in C-PCM water, in PySCF, 2 runs (32 atoms): 542 to 710 s each on 8 vCPUs (AMD EPYC, Intel Xeon).", "vibrations by B3LYP-D4 in C-PCM water, in PySCF, 3 runs (32 atoms): 773 to 802 s each on 32 vCPUs (AMD EPYC, Intel Xeon).", "search by a learned potential (OrbMol-v2) plus a model of solvation, 3 runs (14 to 18 atoms): 20 to 386 s each on 16 vCPUs (AMD EPYC, Intel Xeon).", "relaxation of the lowest candidates by B3LYP-D4 in C-PCM water, in PySCF, 5 runs (3 to 18 atoms): 17 to 288 s each on 4 vCPUs (AMD EPYC).", "vibrations by B3LYP-D4 in C-PCM water, in PySCF (18 atoms): 165 s on 16 vCPUs (AMD EPYC).", "vibrations by B3LYP-D4 in C-PCM water, in PySCF, 4 runs (3 to 15 atoms): 7 to 264 s each on 4 vCPUs (AMD EPYC).", "search by a learned potential (OrbMol-v2) plus a model of solvation, 2 runs (3 to 6 atoms): 10 to 18 s each on 4 vCPUs (AMD EPYC).", "def2-TZVPD single points in PySCF, in four functionals in SMD water, and in ωB97M-V also in C-PCM and a vacuum, 8 runs (3 to 32 atoms): 18 to 1,307 s each on 4 vCPUs (AMD EPYC, Intel Xeon)."]}